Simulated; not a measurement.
{"formula": "BaUSi2O8", "space_group": "Cmcm", "property": "electronic permittivity and Born charges", "method": {"name": "HSE06 perturbation theory, with the ions held, on the structure from r²SCAN", "program": "dft", "known_error": "In our tests of HSE06 on 19 crystals without moments, the electronic permittivity was typically 2% from the measured one, and at worst 35% too low, but no tested crystal had Pa or a heavier actinide."}, "notes": ["The indices and the reflectance, at normal incidence, hold well below the gap and above the vibrations, and the polarisability is by Clausius and Mossotti's relation. A single permittivity is a mean over directions, and the single index and the reflectance follow from the mean electronic permittivity. The principal indices are listed lowest first, and the birefringence is their spread.", "Tensors have x along a and y in the plane of a and b, and a Born tensor is that of the atom at its site's listed position, with a row for each direction of the field. An element's sites are numbered in the structure's order.", "The values leave out spin–orbit coupling.", "The remaining notes are on the crystal's structure and ground state.", "Where empty 5f levels set the gap, that in r²SCAN can be far narrower than a hybrid functional's, and we haven't tested it against measurement.", "With spin–orbit coupling a gap in r²SCAN is usually too narrow, so it needn't be nearer the real one than the gap without."], "caution": "Some of these results are doubtful; see the notes after them.", "values": {"electronic_permittivity": 2.94, "refractive_index": 1.71, "principal_refractive_indices": [1.707, 1.71, 1.724], "birefringence": 0.017, "reflectance_below_the_gap": 0.069, "electronic_polarisability_Å3_per_formula_unit": 16.8, "electronic_permittivity_tensor": [[2.97, 0, 0], [0, 2.93, 0], [0, 0, 2.91]], "born_charges_e": [{"site": "Ba", "mean": 2.74, "tensor": [[2.74, 0, 0], [0, 2.67, 0], [0, 0, 2.81]]}, {"site": "U", "mean": 5.08, "tensor": [[4.94, 0, 0], [0, 5.5, 0], [0, 0, 4.8]]}, {"site": "Si", "mean": 3.66, "tensor": [[3.73, 0, 0], [0, 3.58, 0.01], [0, -0.43, 3.67]]}, {"site": "O1", "mean": -1.87, "tensor": [[-1.21, 0, 0], [0, -3.19, 0.23], [0, 0.12, -1.2]]}, {"site": "O2", "mean": -1.38, "tensor": [[-0.68, 0, 0], [0, -2.8, 0], [0, 0, -0.66]]}, {"site": "O3", "mean": -1.54, "tensor": [[-1.1, 0, 0], [0, -2.75, 0], [0, 0, -0.76]]}, {"site": "O4", "mean": -2.12, "tensor": [[-1.43, 0, 0], [0, -1.39, 0], [0, 0, -3.55]]}, {"site": "O5", "mean": -2.06, "tensor": [[-2.68, -0.24, -0.93], [-0.2, -1.3, 0], [-0.8, -0.07, -2.2]]}]}, "structure": {"cell": {"a": 5.693, "b": 16.42, "c": 7.656}, "sites": [["Ba", "4c", 0, 0.2901, 0.25], ["U", "4c", 0, 0.6216, 0.25], ["Si", "8f", 0, 0.0957, 0.5409], ["O", "4a", 0, 0, 0], ["O", "4c", 0, 0.5115, 0.25], ["O", "4c", 0, 0.733, 0.25], ["O", "4c", 0, 0.8935, 0.25], ["O", "16h", 0.2307, 0.1405, 0.0365]], "relaxed_in": "r²SCAN", "starting_structure": "a calculated one from the Materials Project"}, "ground_state": {"method": "r²SCAN", "program": "dft", "energy_above_hull_meV_per_atom": 6, "magnetic_order": "none"}, "notes_on_the_results": {"notes": ["The structure's stability wasn't tested in HSE06. In r²SCAN a vibration at Γ is imaginary, at 58i cm⁻¹."]}, "run_times": {"this_property": ["HSE06 single point (24 atoms, 3×3×3 k-mesh): 1.7 min on 16 vCPUs (AMD EPYC).", "HSE06 DFPT permittivity and Born charges with their ground state (24 atoms, 3×3×3 k-mesh): 9.2 min on 32 vCPUs (AMD EPYC).", "Together these used 5.4 vCPU-hours."]}}